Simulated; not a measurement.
{"formula": "CrRh", "space_group": "C2/m", "property": "electric field gradients and quadrupole couplings", "method": {"name": "r²SCAN", "program": "dft", "known_error": "In our tests on 74 crystals, none a known magnet or with a U, 83 quadrupole couplings lay typically 10% from the measured ones, but small ones can be far off, and in four salts with nearly degenerate d orbitals Fe's Mössbauer splittings were mostly 1.6 to 3 times too large."}, "notes": ["The gradients are for atoms at rest. Vzz is the tensor's principal value of largest size. A coupling is the size of eQVzz/h, for the isotope's tabulated quadrupole moment Q (Stone, IAEA, INDC(NDS)-0833, 2021).", "The gradients are those of the magnetic state, whose order, uneven filling of the orbitals or slight distortion can give a site a gradient or an asymmetry that the structure's symmetry forbids. Where it makes a site's atoms differ, the largest is given. An NQR line leaves out the hyperfine field of that order, which would split it.", "The remaining notes are on the crystal's structure and ground state.", "r²SCAN puts the magnetic metals Cr, Fe and Co too low in energy beside many of their compounds, so one that has been made can seem unstable, most of all where that element is among its competing phases.", "r²SCAN can give a metal moments that are too large, or that the real one lacks, and can choose the wrong order.", "r²SCAN's large moments on Cr made several metals' volumes over 5% too large in our tests."], "caution": "Some of these results are doubtful; see the notes after them.", "structure": {"cell": {"a": 9.741, "b": 2.713, "c": 4.635, "beta": 117.26}, "sites": [["Cr", "4i", 0.1226, 0, 0.2861], ["Rh", "4i", 0.3728, 0, 0.21]], "relaxed_in": "r²SCAN", "starting_structure": "a calculated one from the Alexandria database"}, "values": {"sites": {"Cr": {"Vzz_1e21_V_per_m2": 1.38, "asymmetry": 0.9, "Vzz_axis": "at 76° to its shortest bond (to Rh)", "isotope": "53Cr", "quadrupole_coupling_size_MHz": 5.02, "highest_NQR_line_MHz": 2.82}, "Rh": {"Vzz_1e21_V_per_m2": 3.04, "asymmetry": 0.75}}}, "ground_state": {"method": "r²SCAN", "program": "dft", "energy_above_hull_meV_per_atom": 38, "magnetic_order": "antiferromagnetic"}, "notes_on_the_results": {"notes": ["By Löwdin's projections, Cr's d orbitals hold 4.98 electrons, and dxy + dx²−y² − (dxz + dyz)/2 − dz² is +0.03, with z along the axis of Vzz. These counts move charge from anions to cations, so they compare only between sites with like neighbours, and to about 0.03 electron. A positive imbalance makes Vzz more positive, but uneven p orbitals, which aren't counted, often outweigh it.", "At Rh, a coarser mesh of k-points may change the gradient by up to a quarter, or by 0.04 × 10²¹ V/m² where it is small.", "Where the asymmetry is near 1, Vzz's sign and axis say little.", "The remaining notes are on the crystal's structure and ground state.", "The crystal lies 38 meV per atom above another structure of this formula, one built by analogy with a form of MoRh, in space group Pmma.", "In its magnetic order, a distortion strains the crystal by up to 0.6% and shifts atoms by up to 0.06 Å, which is averaged out in the structure that is given."]}, "run_times": {"this_property": ["r²SCAN single point with electric field gradients, 2 runs (8 atoms, spin-polarised): 1.8 min (1,872 k-points) and 4.2 min (3,840 k-points) on 16 vCPUs (Intel Xeon).", "r²SCAN single point (8 atoms, 810 k-points, spin-polarised): 85 s on 16 vCPUs (Intel Xeon).", "Together these used 2.0 vCPU-hours."]}}